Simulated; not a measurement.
{"formula": "CsPuSeS", "space_group": "R3m", "property": "magnetic ordering temperature, exchange couplings and magnons", "method": {"name": "r²SCAN+rVV10 fit to collinear orders' energies, with a classical Monte Carlo", "program": "The DFT code and UppASD 6.0.2", "known_error": "Our tests had too few crystals with such spins to give its error."}, "notes": ["These values belong to the calculated collinear order, which may well not be the real one, and another order would have others.", "The couplings are from the energies of collinear orders, with the relaxed crystal held. 14 runs were made, in cells of up to 16 atoms. The k-meshes have 36 to 100 points. The order's distortion, which is averaged out of the structure, is left out of these runs too. It lowers the calculated order, so the model can understate that order's stability and its ordering temperature.", "The Curie–Weiss temperature is much rougher than an ordering temperature, and can have the wrong sign where couplings compete.", "With the same couplings, quantum spins S would have mean-field and Curie–Weiss temperatures (S + 1)/S times as large as these classical ones.", "The remaining notes are on the crystal's structure and ground state.", "A partly filled 5f shell has several states in r²SCAN, and a calculation can end in one that is up to 0.1 eV per atom above the lowest, with another gap and another ranking of the magnetic orders.", "r²SCAN puts the filled 5f levels of plutonium too high and the empty ones too low, so the real gap may be much wider than r²SCAN's.", "r²SCAN+rVV10 can choose the wrong magnetic order, or give one to a crystal that really has none."], "caution": "Some of these results are doubtful; see the notes after them.", "values": {"curie_temperature_K": null}, "structure": {"cell": {"a": 4.241, "c": 24.625}, "sites": [["Cs", "3a", 0, 0, 0], ["Pu", "3a", 0, 0, 0.1635], ["Se", "3a", 0, 0, 0.5629], ["S", "3a", 0, 0, 0.7723]], "relaxed_in": "r²SCAN+rVV10", "starting_structure": "a calculated one from the Alexandria database"}, "ground_state": {"method": "r²SCAN+rVV10", "program": "dft", "energy_above_hull_meV_per_atom": 25, "magnetic_order": "ferromagnetic", "kind_of_order_is_decided_in_this_method": false}, "notes_on_the_results": {"notes": ["The fit is too poor for any of the figures below to be given as a value. Such a misfit comes from couplings of more than two spins, from orbitals that are filled differently in different orders, or from longer couplings than could be fitted.", "They are fitted to E = −Σ J e·e over pairs of unit vectors, so a positive J favours parallel spins. There are 4 couplings, out to 8.6 Å, which take in those of longer bonds. Of the couplings, 2 are too small to tell from none, and taken as none. The fit misses the energies by 3.2 meV per spin, where those energies span 17 meV per spin. The spins are Pu 5.0 μB, by the orders' net moments. Spin–orbit coupling is left out, and the functional describes the f moments of Pu badly, so what follows may be far from the truth.", "The chief couplings in meV, each with the first atom's number of such neighbours: Pu–Pu +3.05 (6 at 4.24 Å), −1.67 (6 at 8.48 Å).", "All of one atom's couplings add up to: Pu +8.32 meV.", "Cooled in UppASD, the model ends in a spiral or canted state, 2.1 meV per spin below this order. That gain is 33.1% of the cooled state's energy. In that state the Pu–Pu pairs at 4.24 Å that are parallel in this order have a mean cosine of +0.61, and the Pu–Pu pairs at 8.48 Å that are parallel in this order have a mean cosine of −0.13. The gain is under twice what the fit misses its own energies by, so it doesn't show which state is really lower.", "In a classical Monte Carlo (UppASD) the cooled state orders at 11 K, against 48 K in mean field. That state isn't the collinear order that was calculated. In one direction its order has next to no stiffness, since its layers or chains are hardly coupled or since couplings cancel, and a lone layer or chain of such spins never quite orders. So the Monte Carlo's figure is only an estimate: the temperature at which the order spreads across the finite sample that was simulated, or across one of its layers. Whether and where the real crystal orders would depend on its anisotropy and on quantum fluctuations, which are left out. The Curie–Weiss temperature is +32 K for these classical spins.", "The remaining notes are on the crystal's structure and ground state.", "The ground state's moments on plutonium are the spins alone, without the orbital moments that spin–orbit coupling brings. The real moments on plutonium, and their order, may be quite different, or they may vanish.", "The magnetic order is undecided, since the lowest states are too close to rank with confidence.", "A distortion to a lower symmetry strains the crystal by up to 0.8%, which is averaged out in the structure that is given."]}, "run_times": {"this_property": ["r²SCAN+rVV10 single point, 6 runs (8 atoms, spin-polarised): from 90 s (72 k-points) to 3.8 min (100 k-points) on 4 vCPUs (Intel Xeon), summing to 15 min.", "r²SCAN+rVV10 single point, 8 runs (16 atoms, spin-polarised): from 1.8 min to 8.8 min (both of those: 48 k-points) on 16 vCPUs (Intel Xeon), summing to 36 min.", "UppASD, classical Heisenberg Monte Carlo temperature scan with the model's ground state (1 spin and 6 couplings per cell, supercells of some thousands of spins): 46 s on 16 vCPUs (AMD EPYC).", "Together these used 11 vCPU-hours."]}}